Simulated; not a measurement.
{"formula": "InVO4", "space_group": "Cmcm", "property": "relaxed structure and ground state", "method": {"name": "r²SCAN+D4", "program": "dft", "in_general": "The crystal is relaxed with density functional theory in a plane-wave PAW code, using r²SCAN+D4, with spin. That is r²SCAN, a meta-GGA functional, with the D4 correction for dispersion forces. DFT starts from a learned potential's guess (PET-MAD or PET-OMat) where that lies near the starting structure, and from the starting structure too where the guess goes far. A few collinear magnetic orders are tried wherever a moment survives, and the relaxation keeps the starting symmetry unless such an order lowers it. All this is at 0 K, for perfectly ordered crystals, without zero-point energy, spin–orbit coupling or a Hubbard U. D4 adds an attraction between pairs of atoms, whose strength goes by their elements, their numbers of neighbours and their estimated charges, and a term for triples. For many elements the pairs' strength can change abruptly with the number of neighbours, which put steps of up to 40 meV per atom in the energies of their measured crystals as we scaled the cells. Such steps turned up with Be, Na, Mg, K, Ca, Cr, Mn, Fe, Co, Ni, Rb, Sr, Tc, Ru, Pd, In, Sn, Cs, Ba, Eu, Re, Os, Tl and Pb, though seldom with some of them. Smaller ones, of up to about 7 meV per atom, also turned up with some of the other elements, most often Mo and W."}, "notes": ["The dispersion term of r²SCAN+D4 can change abruptly with an atom's number of neighbours. As we scaled measured crystals' cells, this put steps of up to 8 meV per atom in the energies of some with In. We didn't check this crystal or its elements' references for such a step. One could make its cell and energy wrong."], "structure": {"cell": {"a": 5.741, "b": 8.469, "c": 6.621}, "sites": [["In", "4a", 0, 0, 0], ["V", "4c", 0, 0.3613, 0.25], ["O", "8f", 0, 0.2494, 0.0446], ["O", "8g", 0.2432, 0.977, 0.25]], "relaxed_in": "r²SCAN+D4", "starting_structure": "a measured one from the Crystallography Open Database", "before_relaxation": {"space_group": "Cmcm", "cell": {"a": 5.765, "b": 8.542, "c": 6.592}, "sites": [["In", "4a", 0, 0, 0], ["V", "4c", 0, 0.3626, 0.25], ["O", "8f", 0, 0.2503, 0.0434], ["O", "8g", 0.2407, 0.9787, 0.25]]}}, "values": {"volume_Å3_per_atom": 13.41, "density_g_per_cm3": 4.74, "formation_energy_eV_per_atom": -2.318, "band_gap_eV": 3.6, "least_direct_gap_eV": 3.6, "magnetic_order": "none"}, "measured": ["Measured at an unlisted temperature: a = 5.765 Å, b = 8.542 Å and c = 6.592 Å (Touboul and Tolédano, Acta Crystallographica B 36, 240, 1980; COD 2106117). The relaxed volume is 0.8% smaller. In the measured cell, the relaxed fractional coordinates put every atom within 0.02 Å of its measured place."], "notes_on_the_results": {"notes": ["Relaxed InVO₄: space group Cmcm, 12 atoms in the primitive cell, 13.41 Å³ per atom, 4.74 g/cm³", "Neighbours: In has 6 O (2 at 2.13 and 4 at 2.17 Å) [InO₆ octahedron, angles 80 to 100°]. V has 4 O (2 at 1.66 and 2 at 1.77 Å) [VO₄ tetrahedron]. O1 has 1 V at 1.66 Å and 1 In at 2.13 Å (V–O–In 133°). O2 has 1 V at 1.77 Å and 2 In at 2.17 Å. The shortest In–In distance is 3.31 Å and In–V 3.48 Å.", "Formation energy: −2.318 eV per atom, from fcc In (space group Fm-3m, not its usual form), bcc V (space group Im-3m) and O₂ molecules.", "Magnetism: no moments survive from a start with parallel spins.", "Band gap (r²SCAN+D4): 3.60 eV, direct, at the zone-boundary point k = (0, 1, 0). Here k is in the reciprocal axes of the conventional cell."]}, "run_times": {"this_calculation": ["r²SCAN+D4 single point, 2 runs (12 atoms): 16 s (240 k-points) and 40 s (60 k-points, spin-polarised) on 4 vCPUs (Intel Xeon).", "r²SCAN+D4 relaxation (12 atoms, 60 k-points, 8 steps): 49 s on 4 vCPUs (Intel Xeon).", "r²SCAN+D4 single point with band energies, 2 runs (12 atoms, 60 k-points): 15 s (bands at 10 k-points) and 27 s (bands at 79 k-points) on 4 vCPUs (Intel Xeon).", "Together these used 9.8 vCPU-minutes."]}}